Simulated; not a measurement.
{"formula": "La7Pt2Zn", "space_group": "P4/mbm", "property": "electric field gradients and quadrupole couplings", "method": {"name": "r²SCAN", "program": "our DFT code", "known_error": "In our tests on 74 crystals, 83 quadrupole couplings of various elements lay typically 10% from the measured ones, and within 25% four times in five, though small ones can be far off."}, "notes": ["The gradients are for atoms at rest. Vzz is the tensor's principal value of largest size. A coupling is the size of eQVzz/h, for the isotope's tabulated quadrupole moment Q (Stone, IAEA, INDC(NDS)-0833, 2021). A site's number counts its element's sites in the structure's order. The gradients are calculated with harder PAW data than usual, which can change the gradients at elements other than Pt by about a tenth.", "Spin–orbit coupling is left out, which can move the gradients at and beside Pt. In our tests it moved some heavy elements' by next to nothing, and Bi's in Bi₂Se₃ by over half.", "The gradient at Pt is what is left of large parts that cancel. In our repeats of gradients over 0.3 × 10²¹ V/m² that passed our other checks, our DFT code's and VASP's sizes differed by over a quarter at 3 of 36 sites of Pd and 12 of 55 of Pt.", "At La1, La2, La3 and Zn, a coarser mesh of k-points may change the gradient by up to a quarter, or by 0.04 × 10²¹ V/m² where it is small."], "caution": "Some of these results are doubtful; see the notes after them.", "values": {"sites": {"La1": {"Vzz_1e21_V_per_m2": 16.5, "asymmetry": 0.48, "isotope": "139La", "quadrupole_coupling_size_MHz": 82.4, "highest_NQR_line_MHz": 17.2}, "La2": {"Vzz_1e21_V_per_m2": -3.58, "asymmetry": 0.85, "isotope": "139La", "quadrupole_coupling_size_MHz": 17.8, "highest_NQR_line_MHz": 3.52}, "La3": {"Vzz_1e21_V_per_m2": 13.3, "asymmetry": 0.2, "isotope": "139La", "quadrupole_coupling_size_MHz": 66.0, "highest_NQR_line_MHz": 14.1}, "Zn": {"Vzz_1e21_V_per_m2": 0.37, "asymmetry": 0.0, "isotope": "67Zn", "quadrupole_coupling_size_MHz": 1.08, "highest_NQR_line_MHz": 0.324}}}, "structure": {"cell": {"a": 12.508, "c": 3.926}, "sites": [["La", "2c", 0, 0.5, 0.5], ["La", "4g", 0.1815, 0.6815, 0], ["La", "8j", 0.0569, 0.2011, 0.5], ["Pt", "4g", 0.3669, 0.8669, 0], ["Zn", "2a", 0, 0, 0]], "relaxed_in": "r²SCAN", "starting_structure": "a guess, made by putting other elements into another crystal's structure, and relaxing or resizing it with learned potentials"}, "ground_state": {"method": "r²SCAN", "program": "our DFT code", "energy_above_hull_meV_per_atom": 5, "magnetic_order": "none"}, "notes_on_the_results": {"notes": ["By Löwdin's projections, Pt's d orbitals hold 8.96 electrons, and dxy + dx²−y² − (dxz + dyz)/2 − dz² is −0.01, with z along the axis of Vzz. These counts move charge from anions to cations, so they compare only between sites with like neighbours, and to about 0.03 electron. A positive imbalance makes Vzz more positive, but uneven p orbitals, which aren't counted, often outweigh it.", "Where the asymmetry is near 1, Vzz's sign and axis say little."]}, "run_times": {"this_property": ["Our DFT code, r²SCAN single point with electric field gradients, 2 runs (20 atoms, 800 eV cutoff): 86 s (144 k-points) and 3.6 min (324 k-points) on 16 vCPUs (Intel Xeon).", "Our DFT code, r²SCAN single point (20 atoms, 144 k-points): 70 s on 16 vCPUs (Intel Xeon).", "Together these used 99 vCPU-minutes."]}}